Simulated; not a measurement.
{"material": "amorphous As₃₁Ge₁₀Se₅₉", "family": "selector and phase-change alloys", "design": {"base": "Se", "second": "Ge", "second_percent": 10, "third": "As", "third_percent": 31, "fourth": null, "fourth_percent": 0}, "nominal_atomic_percent": {"As": 31.0, "Ge": 10.0, "Se": 59.0}, "method": "A learned potential (a NEP) cooled 6 melts of about 100 atoms (starting temperature 1200 K) at 0.7 K/ps, under 0.3 GPa, and another, PET-MAD, annealed them. r²SCAN+rVV10 then relaxed each glass's atoms and volume at 0 K. The melts were cooled under a load, which was chosen to bring six trial glasses near their measured densities. So fast a quench leaves more disorder than a real glass has, and the composition may really crystallise or unmix. VASP then calculated the cells in r²SCAN+rVV10 at one k-point, without spin. A cell counts as relaxed if no force is over 0.15 eV/Å. A learned potential proposes how the ions follow a strain or a field, and directions in which it slides are pinned. That can leave one cell's modulus a fifth too high. The moduli are Voigt's averages, an upper bound. Neighbours are counted within 0.4 Å of the sum of their covalent radii but not across four-membered rings, and their means are over the atoms. The mean bond length averages each kind of bond's median. The formation energy is from the elements' crystals and molecules, whose runs had their own cutoff and k-meshes, with no correction. The electrons' responses are plain r²SCAN's. The spectrum is of independent electrons on a finer mesh, with the empty bands raised by HSE06's shift. Tauc's line is fitted where α is 100,000 to 400,000 per cm. The index is at 1550 nm, from that spectrum alone. The index leaves out the defects' absorption, below the Tauc gap or under 0.25 eV in r²SCAN. A nearly gapless cell's index can be a fifth from the others'.", "check_against_measurements": {"summary": "Against measurements on chalcogenide films and glasses, this method's mean error, and its root-mean-square error in a change, were: density 3% low and 4% (32 cases, and 1 with no value); Young's modulus 14% low and 20% (32 cases); index 7% high and 11% (18 cases); dielectric constant κ 4% high and 24% (8 cases, and 2 with no value); Tauc gap 22% low and 29% (27 cases). Over amorphous materials of all sorts, they were 1% high and 2% for 50 bond lengths, and 1% high and 13% for 53 coordination numbers. Between like materials the Tauc gap did no better than predicting no change. There were too few cases to judge dielectric constant κ. No formation energy or thermal conductivity was compared.", "properties": {"density": {"bar": "met", "least_change_taken_as_resolved": "10%"}, "Young's modulus": {"bar": "missed, with an error in a change of 20%, against a bar of 13% and 44% for predicting no change", "least_change_taken_as_resolved": "22%"}, "refractive index": {"bar": "missed, with an error in a change of 11%, against a bar of 3.5% and 22% for predicting no change", "least_change_taken_as_resolved": "13%"}, "mean bond length": {"bar": "missed, with an error in a change of 2.7% among films, against a bar of 2% and 22% for predicting no change", "least_change_taken_as_resolved": "4%"}, "mean coordination number": {"bar": "missed, with an error in a change of 13% (15% among films), against a bar of 10% and 69% for predicting no change", "least_change_taken_as_resolved": "17%"}}, "failed": {"Tauc gap, between like materials": "an error in a change of 29%, against a bar of 9% and 24% for predicting no change"}}, "remarks": ["Tauc's line is fitted to the cells' mean r²SCAN spectrum of independent electrons, raised by that much, where α is 100,000 to 400,000 cm⁻¹."], "density_g_per_cm3": {"mean": 4.397, "standard_error": 0.019, "cells": 6}, "youngs_modulus_gpa": {"mean": 16.01, "standard_error": 0.708, "cells": 6}, "refractive_index": {"mean": 2.783, "standard_error": 0.013, "cells": 4}, "static_dielectric_constant": {"mean": 11.222, "standard_error": 0.458, "cells": 4}, "tauc_gap_ev": {"mean": 1.555, "standard_error": 0.034, "cells": 4}, "mean_coordination": {"mean": 2.51, "standard_error": 0.005, "cells": 6}, "mean_bond_length_angstrom": {"mean": 2.418, "standard_error": 0.001, "cells": 6}, "formation_energy_ev_per_atom": {"mean": -0.085, "standard_error": 0.002, "cells": 6}, "reuss_lower_bound_on_youngs_modulus_gpa": 13.733, "neighbours": {"As": {"As": {"number": 0.495, "median_distance_angstrom": 2.511}, "Ge": {"number": 0.043, "median_distance_angstrom": 2.519}, "Se": {"number": 2.462, "median_distance_angstrom": 2.428}}, "Ge": {"As": {"number": 0.133, "median_distance_angstrom": 2.519}, "Se": {"number": 3.867, "median_distance_angstrom": 2.377}}, "Se": {"As": {"number": 1.294, "median_distance_angstrom": 2.428}, "Ge": {"number": 0.655, "median_distance_angstrom": 2.377}, "Se": {"number": 0.051, "median_distance_angstrom": 2.368}}}, "spectrum": {"note": "Near and below the gap it includes the defect states that so fast a quench leaves.", "photon_energy_ev": [0.6, 1.1, 1.6, 2.1, 2.6, 3.1, 3.6, 4.1, 4.6], "epsilon_2": [0.0, 0.0, 0.261, 1.956, 4.789, 7.021, 8.489, 9.134, 9.102]}, "notes_on_the_results": {"remarks": ["HSE06's highest filled and lowest empty levels at Γ, which may be a defect's, lie 1.47, 1.73, 1.73, 1.26 eV apart in the cells. It puts the six levels on each side of the gap 0.51 eV further apart, on average, than r²SCAN does.", "The cells' own indices are 2.814, 2.790, 2.750, 2.777, and those cells' mean density is 4.377 g/cm³."]}, "run_times": ["melt and quench on a learned NEP in LAMMPS, and an anneal on PET-MAD-S 1.6, 6 runs (98 to 102 atoms): 895 to 1,034 s each on 4 vCPUs (AMD EPYC).", "r²SCAN+rVV10 relaxation in VASP, 6 runs (98 to 102 atoms): 306 to 2,054 s each on 16 vCPUs (AMD EPYC, Intel Xeon).", "r²SCAN response to a field in VASP, 4 runs (98 to 102 atoms): 1,314 to 1,904 s each on 16 vCPUs (AMD EPYC, Intel Xeon).", "r²SCAN+rVV10 force constants in VASP, 4 runs (98 to 102 atoms): 556 to 901 s each on 16 vCPUs (AMD EPYC).", "r²SCAN+rVV10 elastic constants in VASP, 6 runs (98 to 102 atoms): 844 to 1,509 s each on 16 vCPUs (AMD EPYC, Intel Xeon).", "HSE06 levels in VASP, 4 runs (98 to 102 atoms): 121 to 249 s each on 16 vCPUs (AMD EPYC, Intel Xeon).", "r²SCAN optical spectrum in VASP, 4 runs (98 to 102 atoms): 295 to 728 s each on 16 vCPUs (AMD EPYC, Intel Xeon)."]}